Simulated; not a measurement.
{"formula": "Mg2NiCu4Zn", "space_group": "P4/mmm", "property": "relaxed structure and formation energy", "method": {"name": "r²SCAN", "program": "dft", "known_error": "On alloys and other crystals with few anions or none in our tests, it missed measured formation enthalpies by 0.05 eV per atom and volumes by 1.5% on average. Its competing phases and elements may have used any of our builds. Put on one zero, their energies agreed within 0.13 meV per atom in nine of ten, but about one magnetic run in fifty ended in another state."}, "notes": ["The hull is built from a list of measured and predicted phases of these elements, in the same method. Most of those were relaxed by a learned potential and then loosely by DFT, which in a few left the potential's cell as it was.", "In our tests the cohesive energies of 22 transition metals missed by 0.4 eV per atom on average, and a compound carries its elements' errors in proportion.", "The states at the Fermi level are averaged over about 0.1 eV.", "A label such as Mg1 counts that element's sites, in the structure's order.", "The formation energy is relative to hcp Mg, ferromagnetic fcc Ni, fcc Cu and hcp Zn.", "Our list of phases has no other structure of this formula, so none was compared."], "caution": "Some of these results are doubtful; see the notes after them.", "values": {"formation_energy_eV_per_atom": -0.044, "energy_above_hull_meV_per_atom": 115, "cohesive_energy_eV_per_atom": 3.18, "band_gap_eV": 0.0, "states_at_fermi_level_per_eV_per_atom": 0.36, "unenhanced_sommerfeld_coefficient_mJ_per_K2_per_mol_of_atoms": 0.84, "density_g_per_cm3": 6.81, "volume_Å3_per_atom": 13.01, "magnetic_order": "none", "dimensions_of_bonding": 3, "is_polar": false, "nearest_neighbours_Å": {"Mg–Cu": 2.59, "Ni–Cu": 2.59, "Cu–Zn": 2.64}, "neighbours": {"Mg1": "8 Cu at 2.64 Å and 4 Zn at 2.70 Å [cuboctahedron]", "Mg2": "8 Cu at 2.59 Å and 4 Ni at 2.70 Å [cuboctahedron]", "Ni": "8 Cu at 2.59 Å and 4 Mg at 2.70 Å [cuboctahedron]", "Cu": "4 Mg (2 at 2.59 and 2 at 2.64 Å), 2 Ni at 2.59 Å, 2 Zn at 2.64 Å and 4 Cu at 2.70 Å [cuboctahedron]", "Zn": "8 Cu at 2.64 Å and 4 Mg at 2.70 Å [cuboctahedron]"}, "shortest_distances_of_other_pairs_Å": {"Mg–Mg": 3.82, "Ni–Ni": 3.82, "Zn–Zn": 3.82}, "lowest_mixture_of_other_formulas": [{"formula": "MgCu2", "space_group": "Fd-3m", "share_of_atoms": 0.75, "formation_energy_eV_per_atom": -0.126, "structure_is_from": "the Materials Project"}, {"formula": "NiZn", "space_group": "P4/mmm", "share_of_atoms": 0.25, "formation_energy_eV_per_atom": -0.254, "structure_is_from": "the Materials Project"}], "energy_above_that_mixture_meV_per_atom": 115}, "structure": {"cell": {"a": 3.815, "c": 7.152}, "sites": [["Mg", "1a", 0, 0, 0], ["Mg", "1d", 0.5, 0.5, 0.5], ["Ni", "1b", 0, 0, 0.5], ["Cu", "4i", 0, 0.5, 0.2549], ["Zn", "1c", 0.5, 0.5, 0]], "relaxed_in": "r²SCAN", "before_relaxation": {"source": "a calculated one from the Open Quantum Materials Database", "space_group": "P4/mmm", "cell": {"a": 4.2, "c": 5.98}, "sites": [["Mg", "1a", 0, 0, 0], ["Mg", "1d", 0.5, 0.5, 0.5], ["Ni", "1b", 0, 0, 0.5], ["Cu", "4i", 0, 0.5, 0.2565], ["Zn", "1c", 0.5, 0.5, 0]]}}, "notes_on_the_results": {"notes": ["DFT reaches this structure both by itself and after a learned potential has taken the relaxation's first steps. No distortion of lower symmetry was looked for, except any that an order of spins or orbitals brings, so the crystal may be unstable against one.", "The crystal's relaxation moved far from the starting structure.", "No lower state came from starting with parallel or opposed spins."]}, "run_times": {"relaxation_and_ground_state": ["The learned potential PET-OMat, first guess at the structure, which DFT may not use (8 atoms): 10 s on 4 vCPUs (AMD EPYC).", "r²SCAN single point, 13 runs: from 4 s (8 atoms, 294 k-points, light settings) to 41 s (16 atoms, 196 k-points, spin-polarised, light settings) on 4 vCPUs (Intel Xeon), summing to 3.4 min.", "r²SCAN single point (16 atoms, 192 k-points, spin-polarised, light settings): 17 s on 16 vCPUs (Intel Xeon).", "r²SCAN relaxation, 4 runs (8 atoms): from 13 s (150 k-points, 4 steps) to 50 s (392 k-points, 12 steps) on 4 vCPUs, summing to 97 s.", "r²SCAN relaxation (8 atoms, 810 k-points, 6 steps): 9 s on 16 vCPUs (Intel Xeon).", "r²SCAN single point with band energies (8 atoms, 400 k-points, bands at 205 k-points): 16 s on 4 vCPUs (AMD EPYC).", "Together these used 29 vCPU-minutes."]}}